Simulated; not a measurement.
{"formula": "Ba2Pd2Ag", "space_group": "C2/c", "property": "plasma frequency and Fermi velocity", "method": {"name": "r²SCAN", "program": "The DFT code and BoltzTraP2 26.3.1", "known_error": "In our tests on 28 metals, its plasma frequencies missed the measured ones by 13% in the median and were mostly too high, most of all in the magnets Fe and FeSn, at 1.7 and 2.6 times the measured."}, "notes": ["BoltzTraP2 interpolated the bands from 1531 irreducible k-points. The sums over the Fermi surface are at 300 K, without spin–orbit coupling. The plasma frequency is Drude's, unscreened. All electrons are taken to have one mean free path λ, which isn't calculated. Correlations that make electrons heavier are left out."], "structure": {"cell": {"a": 10.236, "b": 6.061, "c": 8.914, "beta": 104.13}, "sites": [["Ba", "8f", 0.15, 0.1438, 0.1521], ["Pd", "8f", 0.1308, 0.3675, 0.5041], ["Ag", "4e", 0, 0.639, 0.25]], "relaxed_in": "r²SCAN", "starting_structure": "a calculated one from the Alexandria database"}, "values": {"plasma_frequency_eV": 2.53, "rms_fermi_velocity_1e5_m_per_s": 4.26, "resistivity_times_mean_free_path_1e-16_ohm_m2": 35.0, "lowest_plasma_frequency_eV": 1.95, "highest_plasma_frequency_eV": 3.14, "resistivity_times_mean_free_path_along_best_axis_1e-16_ohm_m2": 25.4, "resistivity_times_mean_free_path_along_worst_axis_1e-16_ohm_m2": 54.4}, "ground_state": {"method": "r²SCAN", "program": "dft", "energy_above_hull_meV_per_atom": 16, "magnetic_order": "none"}, "notes_on_the_results": {"notes": ["The plasma frequency is 3.14 eV at 13° from a, 2.37 along b and 1.95 at 13° from the normal to the ab plane, with a root mean square of 2.53. On their own k-mesh, these sums have 0.36 states per eV and atom at the Fermi level.", "The resistivity times λ is 25.4 × 10⁻¹⁶ Ω m² at 15° from a, 35.7 along b and 54.4 at 15° from the normal to the ab plane, with a harmonic mean of 35.0."]}, "run_times": {"this_property": ["r²SCAN single point with band energies, 8 runs (10 atoms, 192 k-points): from 12 s (bands at 85 k-points) to 65 s (bands at 320 k-points) on 16 vCPUs, summing to 4.2 min.", "BoltzTraP2, band interpolation and Boltzmann transport, 4 runs (10 atoms, 5 bands): from 3 s (85 irreducible k-points) to 9 s (1,531 irreducible k-points) on 4 vCPUs (AMD EPYC), summing to 18 s.", "Together these used 69 vCPU-minutes."]}}